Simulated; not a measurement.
{"formula": "LiGaO2", "space_group": "Pna2_1", "property": "the elastic constants, and the bulk, shear and Young's moduli, in HSE06+D3", "method": {"name": "small strains in HSE06, starting from the crystal as relaxed in HSE06+D3", "program": "dft", "run_in": "HSE06+D3", "as_run": ["The DFT code strained the relaxed crystal in HSE06+D3. Its stresses are corrected for a coarse k-mesh by runs of r²SCAN+rVV10."], "in_general": "The crystal is relaxed in HSE06, with D3 dispersion if its ground state is in HSE06+D3 or has layers, chains or molecules, and strained slightly along each independent direction, in its magnetic order. Each cell's atoms are relaxed on a coarse k-mesh, and r²SCAN's change of stress on a fine one corrects for that, except in magnetic, correlated or nearly gapless insulators. The moduli are Hill's means at 0 K. The DFT code relaxes the crystal and each strained cell's atoms, and gives the stresses. Our own scripts combine them and fit the constants."}, "notes": ["The DFT code strained the relaxed crystal in HSE06+D3. Its stresses are corrected for a coarse k-mesh by runs of r²SCAN+rVV10."], "values": {"bulk_modulus_in_HSE06+D3_in_GPa": 102, "shear_modulus_in_HSE06+D3_in_GPa": 52, "Young's_modulus_in_HSE06+D3_in_GPa": 133}, "structure": {"cell": {"a": 5.355, "b": 6.279, "c": 4.951}, "sites": [["Li", "4a", 0.0819, 0.1243, 0], ["Ga", "4a", 0.0845, 0.6261, -0.0039], ["O", "4a", 0.0715, 0.6146, 0.6237], ["O", "4a", 0.089, 0.1359, 0.6067]], "relaxed_in": "HSE06+D3", "starting_structure": "a measured one from the Crystallography Open Database"}, "notes_on_the_results": {"notes": ["Elastic constants in GPa (atoms relaxed under strains of about 1%, x along a and y in the plane of a and b): C₁₁ = 191, C₁₂ = 79.9, C₁₃ = 63.0, C₂₂ = 158, C₂₃ = 61.2, C₃₃ = 168, C₄₄ = 54.8, C₅₅ = 46.6, C₆₆ = 54.6.", "A polycrystal, by Hill's mean: bulk modulus 102 GPa, shear modulus 51.8 GPa, Young's modulus 133 GPa, Poisson's ratio 0.28.", "Held at the hybrid's lattice and not its own, and with its atoms relaxed, r²SCAN+rVV10 gives a bulk modulus of 107 GPa and a shear modulus of 49.8 GPa."]}, "run_times": {"this_calculation": ["r²SCAN+rVV10 relaxation in a fixed cell for the elastic constants, 7 runs (16 atoms, 120 k-points): from 37 s (4 steps) to 63 s (5 steps) on 16 vCPUs, summing to 5.2 min.", "HSE06+D3 relaxation in a fixed cell for the elastic constants, 6 runs (16 atoms, 24 k-points, 3 steps): 44 s to 2.9 min each on 16 vCPUs (AMD EPYC), summing to 12 min.", "r²SCAN+rVV10 single point for the elastic constants, 12 runs (16 atoms): from 18 s (24 k-points) to 39 s (120 k-points) on 4 vCPUs (AMD EPYC), summing to 6.0 min.", "Together these used 4.9 vCPU-hours."]}}